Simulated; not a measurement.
{"material": "amorphous Si₇₆La₂₄ oxynitride with 48% N", "nominal_atomic_percent": {"La": 9.54, "N": 28.92, "O": 31.33, "Si": 30.21}, "how_its_cells_were_made": "The learned potential PET-MAD-S 1.6 cooled 6 melts of about 102 atoms (starting temperature 3800 to 4300 K) at 83 to 94 K/ps, with its pressure corrected to DFT's, to 45% of their starting temperature, and then to 300 K in a few ps. VASP, in r²SCAN+rVV10 without spin, then relaxed each glass's atoms and volume at 0 K. Springs kept the hot anions from pairing. So fast a quench leaves more disorder than a real glass has, and the composition may really crystallise or unmix.", "cell": "Number 3 of 6. One cell's values scatter about the glass's.", "atoms_in_the_cell": {"La": 10, "N": 30, "O": 32, "Si": 31}, "structure": {"method": "A learned potential's quench, last relaxed in r²SCAN+rVV10 by our DFT code.", "cubic_cell_side_angstrom": 11.234, "positions_angstrom": {"La": [[10.3, 1.2, 6.88], [2.42, 8.85, 9.25], [9.71, 8.85, 1.56], [5.05, 4.02, 5.37], [6.62, 8.11, 10.45], [10.02, 1.55, 2.15], [5.94, 3.13, 10.07], [1.85, 2.87, 0.02], [8.78, 6.68, 5.15], [4.08, 5.65, 1.43]], "N": [[4.33, 0.77, 9.31], [6.36, 2.01, 5.38], [0.38, 3.57, 7.11], [5.69, 10.84, 7.02], [4.3, 3.41, 0.48], [4.9, 9.29, 4.77], [2.31, 7.8, 0.2], [5.77, 0.96, 0.41], [1.58, 5.21, 0.14], [10.58, 6.38, 6.64], [1.91, 7.09, 7.65], [0.76, 5.0, 4.57], [3.6, 8.65, 2.41], [6.42, 6.68, 8.51], [5.33, 2.44, 2.99], [2.1, 1.25, 6.94], [1.83, 0.05, 9.63], [6.12, 6.54, 0.86], [11.0, 1.05, 11.15], [8.36, 0.22, 5.93], [1.58, 10.4, 1.18], [0.26, 10.63, 5.84], [1.78, 11.11, 3.88], [9.75, 11.03, 8.89], [2.7, 7.38, 4.91], [4.31, 8.41, 7.38], [7.95, 9.12, 4.25], [3.46, 0.94, 1.25], [4.07, 9.73, 11.05], [8.1, 3.63, 0.53]], "O": [[9.93, 4.21, 2.55], [7.46, 5.25, 6.45], [9.9, 10.91, 3.63], [7.4, 0.37, 3.36], [8.55, 7.14, 2.26], [6.86, 1.4, 8.09], [0.0, 9.55, 10.59], [8.49, 0.62, 0.1], [10.88, 2.34, 4.17], [3.48, 5.11, 3.68], [5.81, 4.06, 8.04], [3.09, 3.77, 6.38], [6.61, 10.62, 9.78], [1.18, 1.82, 2.05], [10.99, 8.63, 8.22], [2.43, 2.7, 8.83], [9.75, 4.38, 5.25], [11.18, 6.32, 9.26], [1.64, 6.5, 2.55], [8.94, 8.57, 10.09], [9.17, 2.35, 9.52], [10.95, 6.79, 0.6], [10.46, 4.26, 10.61], [8.08, 4.64, 9.22], [11.19, 8.8, 3.46], [4.49, 6.17, 6.53], [2.98, 10.23, 6.27], [7.31, 5.09, 2.9], [6.64, 7.8, 6.04], [6.19, 7.22, 3.55], [7.32, 9.73, 0.93], [8.02, 2.7, 3.13]], "Si": [[2.07, 0.47, 2.24], [1.84, 0.02, 5.7], [1.35, 6.7, 0.99], [2.93, 9.16, 1.0], [0.81, 10.97, 10.94], [7.02, 5.16, 8.0], [4.27, 0.15, 11.1], [11.13, 4.86, 6.16], [6.69, 1.83, 3.73], [0.23, 7.09, 7.84], [10.08, 9.43, 9.35], [8.94, 3.78, 10.32], [8.35, 10.72, 4.4], [3.15, 7.2, 6.59], [8.27, 4.0, 2.15], [5.6, 7.24, 7.19], [1.95, 3.01, 7.18], [5.81, 0.22, 8.6], [6.89, 0.86, 6.46], [10.73, 3.92, 3.99], [9.63, 0.9, 10.14], [3.57, 8.54, 3.98], [4.77, 2.09, 1.49], [2.1, 5.92, 4.01], [0.17, 10.21, 4.2], [7.03, 6.6, 2.24], [4.54, 9.8, 6.37], [0.08, 5.61, 10.66], [2.69, 1.05, 8.62], [6.43, 8.53, 4.53], [7.04, 11.1, 0.15]]}}, "density": {"method": "The volume that VASP's r²SCAN+rVV10 gave after the learned potential's quench.", "known_error": "It was 4% from the measured density (root mean square) in 45 oxide glasses and dense films.", "g_per_cm3": 3.74}, "thermal_conductivity": {"method": "Calculated by the harmonic theory of Allen and Feldman, in r²SCAN+rVV10 without spin, by our plane-wave PAW DFT code. That relaxed the cell's atoms again at its volume, to 0.003 eV/Å, and found its force constants by perturbation theory, at 500 eV and Γ. They were interpolated to 4×4×4 wavevectors, with the long-ranged forces of the Born charges. A mode's diffusivity sums its couplings to the others by the heat flux, and we gave that sum's delta function a Gaussian's standard deviation of 1.4 meV, which is four spacings of the lower half of the modes. The modes have Bose–Einstein statistics, and the structure is frozen at every temperature. Anharmonicity, the long free paths of sound waves, any electrons' heat and a film's interfaces are left out.", "known_error": "It usually reads low, and it failed its check on films. For about 55 bulk oxide glasses at room temperature, it gave a median 0.8 of the measured value, and 0.65 to 1.1 for eight in ten. About a quarter of those were measured as diffusivities, which we multiplied by our own heat capacities. For 19 oxide and nitride films the median was 0.8 too, but that range was 0.5 to 1.6, and it predicted the changes between one laboratory's films no better than assuming none. In–Zn and In–Ga–Zn oxides read 0.45 to 0.75, and no oxide of Hf or Zr could be checked. Other temperatures are nearly unchecked, and the cold values can be much lower still, as Si₃N₄'s was at 100 K.", "at_300_k_w_per_m_k": 0.8, "along_x_y_and_z_at_300_k_w_per_m_k": [0.797, 0.739, 0.864], "by_temperature_w_per_m_k": {"100 K": 0.37, "150 K": 0.53, "200 K": 0.648, "250 K": 0.735, "300 K": 0.8, "400 K": 0.889, "500 K": 0.943, "600 K": 0.977}}, "dielectric_response": {"method": "Perturbation theory in r²SCAN+rVV10 by our DFT code, on a shifted 2×2×2 mesh, with the ions' part from the harmonic modes at Γ. One soft mode can dominate that part in a cell.", "known_error": "These weren't themselves checked against measurements. In 356 oxide cells both constants were a median 2% above those of a method in VASP, whose static constant erred by about 25% against measured oxides. That one was 1.6 to 1.8 times too high for five of nine films with much La or Zr, and only 0.4 to 0.6 of the four highest measured constants, those of Nb₂O₅, SrTa₂O₆, LaLuO₃ and a bismuth borate.", "electronic_dielectric_constant": 3.6, "static_dielectric_constant": 11.2, "mean_born_charges_e": {"La": 4.0, "N": -2.41, "O": -2.06, "Si": 3.16}}, "run_times": ["r²SCAN+rVV10 relaxation, perturbation theory with a field and Allen–Feldman sums in our DFT code (103 atoms): 538 s on 16 vCPUs (AMD EPYC)."]}